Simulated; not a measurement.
{"material": "amorphous SiO₂/largely crystalline HfO₂ with an oxide layer of 75% Sr and 25% Eu", "family": "dipole layers between amorphous silica and largely crystalline hafnia", "design": {"dopant": "Eu", "codopant": "Sr", "share": 75}, "added_cations_1e14_per_cm2": {"Eu": 1.81, "Sr": 5.44}, "method": "Learned potentials made this structure. NEP89 quenched the two films, and PET-MAD relaxed them, and then, with every mass set to 25 u, melted the middle of the stack at 5000 K, held it at 3200 K for 4.5 ps, cooled it to 1400 K in 9 ps and then to 100 K, and relaxed it. r²SCAN in VASP at 420 eV (PAW, Γ point, dipole correction) then relaxed it for up to 12 steps, towards 0.12 eV/Å. Atoms tagged 0 stayed where the potentials put them, and those tagged 2 moved as one body. A threshold shift is the vacuum step of a blank, which is the same stack with a layer of HfO₂, less this stack's. The learned potential is poor for open 4f shells, so it melted Y in place of Eu, and only the DFT relaxation tells the two apart. There Eu is trivalent, with its 4f electrons held in the core, so their levels are left out of the gap. Our DFT code has no PAW file of Eu, Gd or Yb with 4f in the core, so VASP calculated these cells. The undoped ones are our DFT code's.", "check_against_measurements": "This method missed its check: for six elements, differences between mean shifts were 0.32 V off, where 0.25 was allowed and predicting no change gives 0.44. That supports a large change's direction, and not its size. The other quantities are unchecked. No measured shift was compared for Eu. Measured with Sr alone, in other stacks: the most negative of five caps of unknown dose (Kirsch et al., Applied Physics Letters, 2008), whose shifts were 0.25 to 0.6 V in size (Sivasubramani et al., VLSI Symposium 2007).", "limits": "There is no silicon channel, gate metal or fixed charge, and the layer was put at the interface by hand. The potentials have no explicit long-range electrostatics. PET-MAD's energies favour large dipoles more than r²SCAN's do, so it probably exaggerates differences between layers. The slab's free faces can set its gap. The melt's height is fixed by an assumed volume for each oxide, which the added thickness mostly repeats.", "note": "This is one small glass. Its step scatters from glass to glass by 0.6 to 1.2 V, depending on the layer, so only the mean of many is a prediction. A state's shares are of its weight inside VASP's PAW spheres, and another division would give other shares.", "zero_of_the_shifts": "The blank only adds HfO₂ to HfO₂, which should shift nothing, yet its vacuum step lies 0.26 ± 0.05 V from that of the stack with no layer, for an unknown cause. So the zero of these shifts is unsure by about that much, and those from the blank were mostly more negative than the measured ones.", "threshold_shift_of_all_cells_V": {"mean": -1.008, "standard_error": 0.083, "cells": 128, "mean_from_the_stack_with_no_layer": -0.743}, "r2SCAN": {"vacuum_step_hafnia_less_silica_eV": -1.54, "slab_gap_eV": 3.56, "highest_filled_state_shares": {"Si": 0.01, "O": 0.95, "Hf": 0.0, "Sr": 0.0, "Eu": 0.03}, "lowest_empty_state_shares": {"Si": 0.0, "O": 0.14, "Hf": 0.86, "Sr": 0.0, "Eu": 0.0}, "threshold_shift_V": 0.273, "largest_force_left_eV_per_angstrom": 0.133, "dopants": {"Eu": {"effective_coordination_number": 5.45, "oxygen_bond_angstrom": 2.321, "share_of_its_oxygens_on_Si": 0.92, "share_of_its_oxygens_on_Hf": 0.17}, "Sr": {"effective_coordination_number": 5.41, "oxygen_bond_angstrom": 2.545, "share_of_its_oxygens_on_Si": 0.78, "share_of_its_oxygens_on_Hf": 0.33}}, "Si_O_Si_bridges": 37, "oxygens_on_one_Si": 22, "O_O_bonds": 0}, "structure_from_the_learned_potentials": {"cell_angstrom": [10.5, 10.5, 29.0], "elements": "Si O Si O O O O O O Si O O Si O O O Si O O O Si O O O Si O O O O O Si O Si Si Si Si Si Si O O O O O Si Si O O O Si O O Si O Si Si O O Si O Si O O O O Si O O O O O Si O O O O Hf O O O O Hf O O Hf O Hf Hf O O O O O Hf O Hf O Hf O Hf Hf Hf O Hf O Hf O Hf O Hf O O Hf O O Hf O Hf O O O O O O Hf Hf Hf Hf O O O O Hf O O O O O O O O O Hf O O O Sr O O Eu Eu Sr O O Sr Sr O O Sr O Sr O", "tags": "11010110011110111000000011111010111100011100100100101001100110111001000112222112122212121111211211121212221122211211221112111221122222221111221211111111111111111", "positions_angstrom": [[7.509, 1.83, 14.759], [2.332, 8.892, 17.402], [9.562, 9.841, 6.424], [9.704, 9.208, 11.482], [8.583, 8.67, 5.816], [8.077, 1.088, 16.177], [5.894, 2.229, 12.226], [3.155, 3.699, 7.979], [9.185, 4.072, 5.719], [3.538, 5.588, 11.492], [1.523, 9.581, 12.61], [0.367, 5.532, 14.538], [7.187, 8.17, 9.672], [2.905, 9.26, 7.711], [1.35, 9.104, 9.913], [5.833, 3.438, 9.842], [2.734, 9.664, 9.269], [1.441, 1.63, 7.414], [7.373, 2.01, 5.898], [2.531, 6.176, 7.429], [7.741, 3.559, 6.35], [5.068, 5.57, 7.708], [2.299, 7.861, 5.488], [6.284, 1.317, 8.17], [1.2, 4.589, 13.479], [1.324, 2.943, 9.733], [8.384, 7.341, 10.418], [4.704, 4.543, 11.981], [5.107, 9.43, 12.245], [8.574, 0.166, 7.44], [4.811, 8.3, 11.142], [7.752, 3.458, 8.005], [2.854, 10.208, 16.608], [6.931, 2.48, 9.104], [6.03, 3.646, 11.468], [9.352, 1.8, 16.914], [7.122, 0.737, 6.913], [2.515, 6.272, 5.811], [0.587, 4.054, 7.434], [2.575, 2.066, 12.015], [0.033, 2.154, 15.956], [3.386, 5.524, 9.863], [2.121, 0.061, 5.51], [1.067, 1.28, 5.845], [8.734, 7.956, 11.903], [4.037, 5.784, 5.334], [10.129, 0.573, 5.511], [2.793, 0.762, 9.621], [3.575, 5.255, 8.263], [0.416, 9.106, 6.935], [6.038, 1.113, 14.86], [7.108, 8.424, 6.514], [7.421, 4.394, 11.837], [5.492, 5.781, 6.148], [1.964, 9.177, 6.385], [7.115, 9.689, 10.111], [3.95, 8.933, 9.952], [1.657, 3.068, 8.151], [7.347, 8.009, 8.074], [1.906, 1.661, 10.66], [5.894, 7.406, 10.337], [6.373, 9.893, 6.355], [9.358, 6.744, 12.741], [0.508, 0.859, 10.994], [0.686, 9.723, 11.27], [0.985, 2.749, 5.136], [1.237, 5.369, 5.263], [7.948, 1.969, 10.22], [6.233, 7.219, 5.882], [6.572, 4.59, 5.822], [0.334, 4.105, 5.834], [7.748, 8.749, 12.913], [3.675, 9.589, 19.848], [2.407, 8.188, 22.043], [0.644, 3.254, 23.858], [4.156, 7.074, 22.33], [5.901, 5.667, 21.844], [9.606, 0.943, 18.278], [7.973, 4.464, 19.784], [7.66, 0.447, 23.795], [5.568, 10.392, 19.739], [4.152, 3.258, 23.857], [0.65, 0.445, 23.801], [4.149, 1.823, 22.332], [0.264, 4.465, 19.6], [0.656, 7.071, 22.337], [9.533, 6.171, 19.633], [7.647, 3.257, 23.854], [9.081, 5.983, 17.692], [2.226, 6.215, 18.185], [5.675, 9.06, 18.214], [2.58, 3.488, 18.36], [9.398, 4.407, 23.431], [4.165, 1.582, 20.175], [6.11, 5.308, 19.685], [2.394, 0.41, 21.846], [9.462, 10.142, 19.822], [5.936, 3.917, 17.905], [9.307, 2.922, 19.623], [2.398, 4.406, 23.432], [6.169, 10.341, 16.566], [5.899, 2.938, 22.036], [2.411, 8.016, 19.213], [4.148, 5.698, 23.798], [0.646, 1.82, 22.329], [4.162, 8.506, 23.858], [7.43, 8.06, 18.345], [0.862, 6.935, 20.246], [5.901, 4.408, 23.426], [7.655, 8.507, 23.856], [5.906, 8.19, 22.035], [7.572, 4.859, 16.877], [1.006, 9.605, 19.754], [9.399, 5.667, 21.851], [2.419, 5.055, 19.732], [4.382, 4.231, 19.957], [9.409, 9.659, 23.427], [9.409, 8.188, 22.043], [2.958, 0.928, 17.755], [5.746, 1.118, 18.103], [7.485, 9.629, 19.82], [0.66, 8.503, 23.864], [7.791, 5.953, 15.287], [4.415, 2.771, 18.504], [2.266, 0.637, 19.698], [7.651, 1.823, 22.325], [5.908, 9.656, 23.427], [7.563, 6.891, 20.204], [7.621, 8.946, 16.533], [5.903, 0.414, 21.844], [7.647, 5.699, 23.804], [7.655, 7.074, 22.331], [4.152, 0.447, 23.8], [2.397, 2.935, 22.046], [9.404, 0.413, 21.84], [2.392, 5.662, 21.848], [2.06, 0.056, 15.266], [8.419, 1.379, 13.53], [3.885, 6.818, 20.151], [6.428, 6.318, 17.952], [0.65, 5.696, 23.808], [2.407, 9.656, 23.432], [7.909, 1.687, 20.27], [9.398, 2.941, 22.038], [8.884, 3.241, 17.6], [9.158, 7.882, 14.949], [3.914, 7.129, 11.938], [4.351, 9.831, 15.979], [7.09, 0.269, 11.923], [8.658, 4.847, 13.593], [0.622, 1.392, 13.721], [7.528, 3.415, 15.123], [0.554, 1.727, 20.238], [9.462, 3.798, 10.426], [1.032, 4.397, 16.628], [2.098, 3.617, 14.419], [9.405, 8.294, 18.942], [3.315, 8.837, 13.831], [10.489, 3.784, 12.682], [4.082, 2.414, 13.747], [2.17, 5.304, 12.325]]}, "structure_after_r2SCAN": {"cell_angstrom": [10.5, 10.5, 29.0], "elements": "Si O Si O O O O O O Si O O Si O O O Si O O O Si O O O Si O O O O O Si O Si Si Si Si Si Si O O O O O Si Si O O O Si O O Si O Si Si O O Si O Si O O O O Si O O O O O Si O O O O Hf O O O O Hf O O Hf O Hf Hf O O O O O Hf O Hf O Hf O Hf Hf Hf O Hf O Hf O Hf O Hf O O Hf O O Hf O Hf O O O O O O Hf Hf Hf Hf O O O O Hf O O O O O O O O O Hf O O O Sr O O Eu Eu Sr O O Sr Sr O O Sr O Sr O", "tags": "11010110011110111000000011111010111100011100100100101001100110111001000112222112122212121111211211121212221122211211221112111221122222221111221211111111111111111", "positions_angstrom": [[7.817, 1.814, 14.809], [2.623, 9.144, 17.385], [9.562, 9.841, 6.424], [9.978, 9.031, 11.382], [8.583, 8.67, 5.816], [8.478, 1.032, 16.159], [5.995, 2.323, 12.291], [3.155, 3.699, 7.979], [9.185, 4.072, 5.719], [3.628, 5.689, 11.454], [1.6, 9.518, 12.837], [0.569, 5.564, 14.536], [7.316, 8.159, 9.671], [2.905, 9.26, 7.711], [1.74, 9.028, 10.112], [5.845, 3.409, 9.855], [2.944, 9.702, 9.26], [1.441, 1.63, 7.414], [7.373, 2.01, 5.898], [2.531, 6.176, 7.429], [7.741, 3.559, 6.35], [5.068, 5.57, 7.708], [2.299, 7.861, 5.488], [6.284, 1.317, 8.17], [1.382, 4.636, 13.445], [1.319, 2.906, 9.732], [8.517, 7.29, 10.352], [4.814, 4.682, 11.938], [5.255, 9.481, 12.24], [8.574, 0.166, 7.44], [4.964, 8.386, 11.09], [7.752, 3.458, 8.005], [3.351, 10.349, 16.556], [6.952, 2.475, 9.106], [6.078, 3.708, 11.466], [9.773, 1.723, 16.892], [7.122, 0.737, 6.913], [2.515, 6.272, 5.811], [0.587, 4.054, 7.434], [2.747, 2.107, 11.95], [0.46, 2.058, 15.936], [3.4, 5.562, 9.844], [2.121, 0.061, 5.51], [1.067, 1.28, 5.845], [8.916, 7.892, 11.841], [4.037, 5.784, 5.334], [10.129, 0.573, 5.511], [2.895, 0.808, 9.553], [3.575, 5.255, 8.263], [0.416, 9.106, 6.935], [6.382, 1.044, 14.882], [7.108, 8.424, 6.514], [7.496, 4.448, 11.747], [5.492, 5.781, 6.148], [1.964, 9.177, 6.385], [7.306, 9.678, 10.115], [4.3, 9.104, 9.816], [1.657, 3.068, 8.151], [7.347, 8.009, 8.074], [2.019, 1.664, 10.635], [6.041, 7.414, 10.385], [6.373, 9.893, 6.355], [9.498, 6.638, 12.651], [0.72, 0.751, 11.067], [0.931, 9.631, 11.388], [0.985, 2.749, 5.136], [1.237, 5.369, 5.263], [8.021, 2.008, 10.199], [6.233, 7.219, 5.882], [6.572, 4.59, 5.822], [0.334, 4.105, 5.834], [7.992, 8.753, 12.861], [4.144, 9.576, 19.738], [2.904, 8.164, 21.96], [1.141, 3.231, 23.776], [4.653, 7.05, 22.247], [6.398, 5.644, 21.761], [10.075, 0.863, 18.24], [8.507, 4.432, 19.736], [8.157, 0.424, 23.712], [6.056, 10.366, 19.681], [4.649, 3.235, 23.774], [1.147, 0.422, 23.718], [4.646, 1.799, 22.249], [0.767, 4.452, 19.484], [1.153, 7.048, 22.254], [10.03, 6.132, 19.558], [8.144, 3.233, 23.771], [9.552, 5.93, 17.637], [2.68, 6.306, 18.069], [6.157, 9.0, 18.21], [3.131, 3.618, 18.208], [9.895, 4.383, 23.349], [4.625, 1.559, 20.125], [6.631, 5.224, 19.66], [2.891, 0.387, 21.764], [9.936, 10.072, 19.773], [6.452, 3.85, 17.944], [9.825, 2.89, 19.569], [2.894, 4.382, 23.349], [6.599, 10.244, 16.551], [6.396, 2.915, 21.954], [2.836, 8.043, 19.116], [4.645, 5.674, 23.715], [1.142, 1.797, 22.247], [4.659, 8.482, 23.775], [7.904, 8.008, 18.313], [1.359, 6.902, 20.174], [6.398, 4.384, 23.343], [8.152, 8.483, 23.773], [6.403, 8.167, 21.952], [8.002, 4.821, 16.878], [1.465, 9.576, 19.789], [9.896, 5.643, 21.768], [2.933, 5.117, 19.618], [4.858, 4.226, 19.925], [9.906, 9.635, 23.344], [9.906, 8.165, 21.96], [3.509, 1.049, 17.715], [6.215, 1.061, 18.06], [7.967, 9.589, 19.775], [1.157, 8.48, 23.781], [8.082, 5.926, 15.302], [4.88, 2.763, 18.475], [2.748, 0.587, 19.628], [8.148, 1.799, 22.243], [6.405, 9.632, 23.344], [8.059, 6.842, 20.151], [8.071, 8.875, 16.508], [6.4, 0.39, 21.761], [8.144, 5.676, 23.721], [8.152, 7.05, 22.248], [4.649, 0.424, 23.717], [2.894, 2.911, 21.964], [9.901, 0.39, 21.757], [2.889, 5.639, 21.765], [2.752, 0.367, 15.158], [8.691, 1.524, 13.508], [4.29, 6.825, 20.069], [6.891, 6.266, 17.956], [1.147, 5.672, 23.726], [2.904, 9.633, 23.349], [8.412, 1.674, 20.209], [9.895, 2.917, 21.955], [9.348, 3.18, 17.569], [9.572, 7.746, 14.866], [3.973, 7.26, 11.826], [4.785, 9.693, 16.02], [7.267, 0.336, 11.929], [8.779, 4.726, 13.541], [0.863, 1.436, 13.662], [7.794, 3.374, 15.247], [1.08, 1.73, 20.161], [9.497, 3.968, 10.312], [1.386, 4.392, 16.594], [2.327, 3.675, 14.351], [9.886, 8.239, 18.895], [3.579, 8.791, 13.879], [10.694, 3.806, 12.639], [4.187, 2.204, 13.822], [2.285, 5.433, 12.315]]}, "run_times": ["melt and quench of 2 cells with the learned potential PET-MAD, 64 runs (161 atoms): 1,931 to 5,747 s each on 4 vCPUs (AMD EPYC, Intel Xeon).", "r²SCAN relaxation in VASP, 128 runs (161 atoms): 1,063 to 5,224 s each on 16 vCPUs (AMD EPYC, Intel Xeon).", "HSE06 single point in VASP, 4 runs (161 atoms): 1,303 to 2,457 s each on 16 vCPUs (AMD EPYC, Intel Xeon)."]}